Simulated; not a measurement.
{"material": "amorphous Si₆₀P₂₄B₁₆ oxide", "family": "silicate glasses and oxynitrides", "design": {"base": "Si", "second": "P", "second_percent": 24, "third": "B", "third_percent": 16, "fourth": null, "fourth_percent": 0, "nitrogen": 0}, "nominal_atomic_percent": {"B": 5.26, "O": 67.11, "P": 7.89, "Si": 19.74}, "method": "One cell of this glass, which learned potentials quenched from the melt and DFT then relaxed. One cell's values scatter about the glass's. Springs kept the hot anions from pairing. So fast a quench leaves more disorder than a real glass has, and the composition may really crystallise or unmix. VASP then calculated the cells in r²SCAN+rVV10 at one k-point, without spin. A cell counts as relaxed if no force is over 0.15 eV/Å. A learned potential proposes how the ions follow a strain or a field, and directions in which it slides are pinned. That can leave one cell's modulus a fifth too high. The moduli are Voigt's averages, an upper bound. Neighbours are counted within 1.32 times the cation's usual distance to its three nearest anions, and their means are over the cations. The mean bond length averages each kind of bond's median. The formation energy is from the elements' crystals and molecules, whose runs had their own cutoff and k-meshes, with no correction. The electrons' responses are plain r²SCAN's. The spectrum is of independent electrons on a finer mesh, with the empty bands raised by HSE06's shift. Tauc's line is fitted where α is 30,000 to 200,000 per cm, and no gap is given where it ends well below the cells' lowest transitions. The index is at 633 nm, from ε∞ in a finite field, with that spectrum's dispersion.", "check_against_measurements": {"summary": "Against measurements on dense films and bulk glasses of oxides and oxynitrides, this method's mean error, and its root-mean-square error in a change, were: density 1% low and 5% (45 cases); Young's modulus 18% low and 21% (29 cases); index 1% high and 3% (34 cases); dielectric constant κ 3% low and 37% (76 cases); Tauc gap 13% low and 23% (31 cases, and 1 with no value). Over amorphous materials of all sorts, they were 1% high and 2% for 50 bond lengths, and 1% high and 13% for 53 coordination numbers. No formation energy or thermal conductivity was compared.", "properties": {"density": {"bar": "met", "least_change_taken_as_resolved": "12%"}, "Young's modulus": {"bar": "missed, with an error in a change of 21% (23% among films), against a bar of 11% and 64% for predicting no change", "least_change_taken_as_resolved": "26%"}, "refractive index": {"bar": "missed, with an error in a change of 4.1% among films, against a bar of 3.5% and 19% for predicting no change", "least_change_taken_as_resolved": "7%"}, "dielectric constant κ": {"bar": "missed, with an error in a change of 37% (45% among films), against a bar of 15% and 90% for predicting no change", "least_change_taken_as_resolved": "57%"}, "Tauc gap": {"bar": "missed, with an error in a change of 23%, against a bar of 9% and 39% for predicting no change", "least_change_taken_as_resolved": "26%"}, "mean bond length": {"bar": "missed, with an error in a change of 2.7% among films, against a bar of 2% and 22% for predicting no change", "least_change_taken_as_resolved": "4%"}, "mean coordination number": {"bar": "missed, with an error in a change of 13% (15% among films), against a bar of 10% and 69% for predicting no change", "least_change_taken_as_resolved": "17%"}}}, "atoms_in_the_cell": {"B": 6, "O": 69, "P": 8, "Si": 20}, "density_g_per_cm3": 2.275, "youngs_modulus_gpa": 54.9, "mean_coordination": 3.912, "mean_bond_length_angstrom": 1.572, "formation_energy_ev_per_atom": -2.7, "static_dielectric_constant": 4.312, "refractive_index": 1.48, "tauc_gap_ev": 7.896, "bulk_modulus_gpa": 28.019, "shear_modulus_gpa": 23.393, "electronic_dielectric_constant": 2.168, "hse06_gap_between_levels_at_gamma_ev": 6.525, "failures": [], "structure_from_the_learned_potential": {"cubic_cell_side_angstrom": 11.295, "positions_angstrom": {"B": [[1.207, 8.461, 5.073], [9.952, 5.465, 3.316], [5.388, 9.938, 11.01], [4.502, 9.19, 8.849], [9.076, 6.944, 0.54], [3.811, 6.363, 10.631]], "O": [[1.424, 3.962, 9.412], [7.241, 2.96, 4.033], [1.872, 3.886, 1.76], [11.063, 0.666, 4.663], [8.713, 5.672, 0.378], [3.069, 1.904, 2.777], [7.467, 3.406, 1.526], [7.857, 10.258, 1.559], [5.628, 6.162, 3.545], [6.693, 8.253, 2.865], [7.392, 3.564, 8.701], [6.165, 10.706, 3.571], [0.24, 2.582, 6.448], [8.218, 7.927, 0.026], [8.204, 1.234, 2.633], [5.489, 10.938, 6.236], [3.899, 6.592, 0.686], [0.221, 6.202, 8.713], [3.564, 8.419, 2.66], [3.189, 5.934, 3.179], [9.204, 10.467, 5.535], [8.904, 4.974, 2.681], [7.085, 7.849, 9.145], [0.826, 1.536, 1.924], [4.122, 10.343, 8.243], [9.789, 3.013, 4.627], [1.058, 1.637, 8.672], [5.093, 8.279, 4.786], [7.858, 4.192, 6.181], [5.894, 0.813, 8.405], [0.388, 5.538, 11.279], [10.182, 3.212, 1.616], [2.788, 2.074, 10.523], [1.524, 7.297, 1.592], [8.103, 1.244, 9.708], [0.619, 9.662, 4.893], [9.826, 5.888, 4.67], [4.585, 9.114, 10.232], [9.912, 2.832, 8.536], [4.119, 5.38, 5.503], [10.246, 0.492, 7.503], [4.787, 8.077, 8.098], [4.878, 1.531, 4.604], [5.377, 9.752, 1.088], [9.915, 0.654, 0.797], [8.201, 1.556, 6.132], [8.932, 3.442, 10.872], [9.788, 8.416, 4.368], [7.802, 10.764, 7.726], [2.544, 8.304, 5.151], [6.355, 5.806, 7.734], [3.721, 10.478, 4.294], [10.022, 10.5, 2.958], [9.593, 7.872, 9.236], [1.093, 2.885, 3.983], [4.614, 3.963, 3.424], [8.948, 5.536, 8.195], [0.539, 7.258, 5.187], [4.994, 6.234, 9.952], [8.354, 9.943, 9.882], [7.341, 7.199, 5.143], [2.603, 6.25, 9.976], [5.754, 1.944, 2.289], [10.243, 7.4, 1.055], [3.712, 1.269, 7.13], [11.179, 5.655, 2.732], [6.206, 10.825, 10.435], [9.972, 7.356, 6.717], [0.236, 2.312, 10.802]], "P": [[8.297, 8.458, 9.874], [10.265, 7.274, 5.185], [4.743, 0.319, 7.511], [6.297, 7.479, 4.179], [1.709, 2.67, 2.551], [1.53, 2.46, 9.914], [4.335, 5.359, 4.072], [7.204, 2.39, 2.604]], "Si": [[5.094, 11.231, 4.698], [7.606, 4.777, 7.669], [3.681, 8.88, 4.203], [11.202, 2.225, 4.915], [1.168, 5.501, 9.862], [8.324, 2.931, 5.305], [4.512, 2.368, 3.307], [8.921, 4.178, 1.1], [10.057, 6.67, 8.203], [9.048, 11.245, 1.958], [8.841, 0.163, 6.738], [7.206, 11.294, 9.193], [6.487, 9.777, 2.263], [8.576, 2.765, 9.488], [10.997, 1.886, 7.801], [0.215, 6.407, 1.344], [10.475, 10.385, 4.518], [10.884, 1.952, 0.92], [3.059, 7.045, 1.977], [5.757, 6.926, 8.714]]}}, "structure_relaxed_by_dft": {"cubic_cell_side_angstrom": 11.303, "positions_angstrom": {"B": [[1.205, 8.467, 5.066], [9.938, 5.466, 3.325], [5.385, 9.935, 11.015], [4.504, 9.193, 8.851], [9.086, 6.953, 0.543], [3.817, 6.378, 10.638]], "O": [[1.42, 3.97, 9.424], [7.245, 2.943, 4.032], [1.863, 3.897, 1.775], [11.06, 0.676, 4.666], [8.731, 5.675, 0.385], [3.071, 1.921, 2.779], [7.467, 3.398, 1.529], [7.869, 10.256, 1.555], [5.641, 6.169, 3.551], [6.702, 8.255, 2.87], [7.4, 3.566, 8.711], [6.167, 10.71, 3.569], [0.235, 2.586, 6.454], [8.22, 7.929, 0.018], [8.196, 1.224, 2.623], [5.504, 10.949, 6.241], [3.901, 6.608, 0.685], [0.216, 6.208, 8.722], [3.578, 8.422, 2.667], [3.212, 5.932, 3.174], [9.22, 10.462, 5.542], [8.886, 4.971, 2.695], [7.082, 7.868, 9.156], [0.827, 1.548, 1.928], [4.146, 10.354, 8.241], [9.794, 3.023, 4.624], [1.049, 1.644, 8.694], [5.107, 8.285, 4.786], [7.859, 4.186, 6.187], [5.906, 0.815, 8.402], [0.397, 5.55, 11.29], [10.181, 3.218, 1.627], [2.775, 2.081, 10.534], [1.525, 7.294, 1.62], [8.11, 1.242, 9.725], [0.622, 9.671, 4.87], [9.828, 5.891, 4.684], [4.573, 9.117, 10.238], [9.916, 2.83, 8.548], [4.129, 5.393, 5.5], [10.255, 0.491, 7.506], [4.793, 8.083, 8.095], [4.883, 1.531, 4.606], [5.386, 9.764, 1.087], [9.927, 0.66, 0.793], [8.214, 1.548, 6.123], [8.937, 3.441, 10.889], [9.787, 8.409, 4.369], [7.812, 10.77, 7.731], [2.546, 8.306, 5.148], [6.368, 5.816, 7.737], [3.726, 10.485, 4.307], [10.031, 10.513, 2.956], [9.584, 7.863, 9.242], [1.098, 2.882, 3.989], [4.629, 3.966, 3.442], [8.957, 5.532, 8.196], [0.529, 7.267, 5.191], [5.003, 6.255, 9.959], [8.366, 9.941, 9.882], [7.356, 7.208, 5.143], [2.607, 6.258, 9.981], [5.755, 1.94, 2.289], [10.256, 7.414, 1.05], [3.727, 1.265, 7.135], [11.161, 5.66, 2.731], [6.208, 10.809, 10.42], [9.983, 7.356, 6.721], [0.236, 2.34, 10.819]], "P": [[8.299, 8.46, 9.88], [10.266, 7.276, 5.19], [4.758, 0.319, 7.516], [6.31, 7.483, 4.183], [1.706, 2.678, 2.557], [1.521, 2.476, 9.927], [4.351, 5.366, 4.072], [7.207, 2.382, 2.603]], "Si": [[5.1, 11.239, 4.703], [7.61, 4.776, 7.674], [3.69, 8.884, 4.21], [11.206, 2.234, 4.917], [1.172, 5.513, 9.869], [8.327, 2.931, 5.304], [4.517, 2.374, 3.31], [8.917, 4.182, 1.107], [10.06, 6.671, 8.206], [9.056, 11.253, 1.95], [8.851, 0.157, 6.739], [7.219, 11.302, 9.198], [6.497, 9.778, 2.261], [8.58, 2.767, 9.505], [11.002, 1.889, 7.81], [0.214, 6.412, 1.35], [10.485, 10.396, 4.516], [10.89, 1.963, 0.923], [3.066, 7.05, 1.98], [5.766, 6.933, 8.715]]}}, "run_times": ["melt and quench on the learned potential PET-MAD-S 1.6 (with VASP's single points, to correct its pressure), 6 runs (98 to 103 atoms): 7,627 to 9,735 s each on 4 vCPUs (AMD EPYC).", "r²SCAN+rVV10 relaxation in VASP, 6 runs (98 to 103 atoms): 342 to 2,106 s each on 16 vCPUs (AMD EPYC, Intel Xeon).", "r²SCAN response to a field in VASP, 4 runs (98 to 103 atoms): 1,059 to 1,806 s each on 16 vCPUs (AMD EPYC, Intel Xeon).", "r²SCAN+rVV10 force constants in VASP, 4 runs (98 to 103 atoms): 525 to 1,599 s each on 16 vCPUs (AMD EPYC).", "r²SCAN+rVV10 elastic constants in VASP, 6 runs (98 to 103 atoms): 877 to 1,581 s each on 16 vCPUs (AMD EPYC).", "HSE06 levels in VASP, 4 runs (98 to 103 atoms): 160 to 196 s each on 16 vCPUs (AMD EPYC).", "r²SCAN optical spectrum in VASP, 4 runs (98 to 103 atoms): 563 to 1,007 s each on 16 vCPUs (AMD EPYC).", "r²SCAN response to a field in VASP (again, by damped steps, as the Born charges had missed their sum rule), 2 runs (103 atoms): 2,001 to 2,424 s each on 16 vCPUs (AMD EPYC)."]}